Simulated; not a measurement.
{"formula": "Sn2(PO4)Cl", "space_group": "Ama2", "property": "electric field gradients and quadrupole couplings", "method": {"name": "r²SCAN", "program": "dft", "known_error": "In our tests on 74 crystals, 83 quadrupole couplings of various elements lay typically 10% from the measured ones, and within 25% four times in five, though small ones can be far off."}, "notes": ["The gradients are for atoms at rest. Vzz is the tensor's principal value of largest size. A coupling is the size of eQVzz/h, for the isotope's tabulated quadrupole moment Q (Stone, IAEA, INDC(NDS)-0833, 2021). A site's number counts its element's sites in the structure's order.", "Spin–orbit coupling is left out, which can move the gradients at and beside Sn. In our tests it moved some heavy elements' by next to nothing, and Bi's in Bi₂Se₃ by over half.", "The remaining notes are on the crystal's structure and ground state.", "The gap in r²SCAN is typically 20 to 30% too narrow, by our tests."], "caution": "Some of these results are doubtful; see the notes after them.", "values": {"sites": {"Sn": {"Vzz_1e21_V_per_m2": -17.9, "asymmetry": 0.18}, "P": {"Vzz_1e21_V_per_m2": 1.11, "asymmetry": 0.13}, "O1": {"Vzz_1e21_V_per_m2": 8.62, "asymmetry": 0.89, "isotope": "17O", "quadrupole_coupling_size_MHz": 5.34, "highest_NQR_line_MHz": 1.44}, "O2": {"Vzz_1e21_V_per_m2": 8.28, "asymmetry": 0.94, "isotope": "17O", "quadrupole_coupling_size_MHz": 5.13, "highest_NQR_line_MHz": 1.37}, "O3": {"Vzz_1e21_V_per_m2": 10.1, "asymmetry": 0.25, "isotope": "17O", "quadrupole_coupling_size_MHz": 6.26, "highest_NQR_line_MHz": 1.86}, "Cl": {"Vzz_1e21_V_per_m2": 2.49, "asymmetry": 0.82, "Vzz_axis": "at 63° to its shortest bond (to Sn)", "isotope": "35Cl", "quadrupole_coupling_size_MHz": 4.91, "highest_NQR_line_MHz": 2.72}}}, "structure": {"cell": {"a": 13.34, "b": 8.904, "c": 4.81}, "sites": [["Sn", "8c", 0.111, 0.1964, 0], ["P", "4b", 0.25, 0.3658, 0.4838], ["O", "4b", 0.25, 0.0404, 0.977], ["O", "4b", 0.25, 0.3133, 0.1748], ["O", "8c", 0.1546, 0.3076, 0.6228], ["Cl", "4a", 0, 0, 0.5882]], "relaxed_in": "r²SCAN", "starting_structure": "a calculated one from the Materials Project"}, "ground_state": {"method": "r²SCAN", "program": "dft", "energy_above_hull_meV_per_atom": 0, "magnetic_order": "none"}, "notes_on_the_results": {"notes": ["By Löwdin's projections, Cl's p orbital along the axis of Vzz holds 1.79 electrons, and the two across it 1.85 each on average. These counts move charge from anions to cations, so they compare only between sites with like neighbours, and to about 0.03 electron. In our tests an imbalance of under 0.2 electron followed the gradient poorly.", "Where the asymmetry is near 1, Vzz's sign and axis say little."]}, "run_times": {"this_property": ["r²SCAN single point with electric field gradients (16 atoms, 192 k-points): 25 s on 4 vCPUs (AMD EPYC).", "r²SCAN single point (16 atoms, 192 k-points): 33 s on 4 vCPUs (AMD EPYC).", "Together these used 3.9 vCPU-minutes."]}}